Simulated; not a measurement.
{"formula": "SrPd2Al", "space_group": "R-3m", "property": "optical response and colour of a metal", "method": {"name": "r²SCAN", "program": "dft", "known_error": "In our tests on 21 metals, its reflectance near 633 nm missed the measured one by 4 percentage points in the median, but by 19 to 28 in copper, TiN and AuAl₂, and in an earlier test by 38 in VN."}, "notes": ["The spectrum is that of independent particles, without local fields or spin–orbit coupling. The free electrons' damping isn't calculated, but taken as 0.1 eV. The transitions between bands are smeared by 0.1 eV, and their lifetimes, which would smooth peaks and dips, are left out.", "A reflectance is a flat surface's at normal incidence, and the colour is that of its mirror reflection in daylight. They and ε are means over polarisations. The film is free-standing and has that mean ε, and the sunlight is AM1.5G. The sphere is far smaller than the wavelength, and a value for a range is a mean over photon energy.", "The lowest plasmon is taken as the first energy at which ε₁ rises through zero with an ε₂ under 2, or under 5 if that zero is sharp. The strongest peak of energy loss can lie far higher."], "structure": {"cell": {"a": 4.354, "c": 16.156}, "sites": [["Sr", "3a", 0, 0, 0], ["Pd", "6c", 0, 0, 0.1996], ["Al", "3b", 0, 0, 0.5]], "relaxed_in": "r²SCAN", "starting_structure": "a calculated one from the Alexandria database"}, "values": {"unscreened_plasma_energy_of_free_electrons_eV": 5.75, "least_unscreened_plasma_energy_over_polarisations_eV": 2.95, "polarisation_of_plasmon_and_onset": "across c", "lowest_plasmon_eV": 6.73, "interband_onset_eV": null, "reflectance_percent": {"450 nm": 45, "550 nm": 50, "633 nm": 62, "650 nm": 65}, "permittivity_at_633_nm": {"ε1": -5.1, "ε2": 4.8}, "interband_ε2": {"0.5 eV": 58, "0.75 eV": 15, "1 eV": 14, "1.25 eV": 11, "1.5 eV": 6.2, "2 eV": 4.5, "3 eV": 6.5, "5 eV": 3.5}, "plasmonic_quality_−ε1/ε2_at_633_nm": 1.1, "colour_CIELAB": {"L*": 77, "a*": 6, "b*": 6, "C*": 9}, "sunlight_absorbed_by_an_opaque_piece_percent": 34, "daylight_through_a_10_nm_film_percent": 53, "width_of_hyperbolic_range_eV": 0.1, "absorption_of_a_small_sphere_in_water_um2_per_um3": {"400 to 700 nm": 32, "700 to 1350 nm": 4.8}, "mean_interband_ε2_from_800_to_2500_nm": 16}, "ground_state": {"method": "r²SCAN", "program": "dft", "energy_above_hull_meV_per_atom": 26, "magnetic_order": "none"}, "notes_on_the_results": {"notes": ["The free electrons' plasma energy is 5.75 eV (6.7 across c and 3.0 along c). The plasmon is given for light polarised across c, where the crystal conducts best. With the transitions between bands, the lowest plasmon lies at 6.73 eV, where that polarisation's ε₁ rises through zero and ε₂, with the free electrons' part, is 1.7. By axis, the lowest plasmons are: 6.73 eV across c and none under 8 eV (a zero at 0.76 eV is too damped) along c.", "Up to 8 eV, the mean ε₂ of the transitions between bands has local peaks of 8.0 at 2.6 eV and 2.7 at 7.3 eV. For light polarised across c, the ε₂ of the transitions between bands is already over 1 at 0.3 eV, the lowest energy that is looked at, so no onset is given. A clear window, in which it stays under 1 just above the plasmon, is looked for only where the plasmon lies under 5 eV.", "At 633 nm, by axis, ε is −8.9 + 4.0i across c and 2.6 + 6.4i along c. Depending on the polarisation, it reflects 78% across c and 29% along c, a contrast of 49 points.", "Between 0.5 and 5 eV, a small sphere of it in water absorbs with its most prominent peak at 4.80 eV, where its cross-section for each volume is 114 μm² per μm³ and ε is −1.9 + 2.8i for the polarisation that absorbs most. The sphere's plasmon needs ε₁ near −3.5 and a small ε₂.", "From 0.84 eV to 0.94 eV the crystal is hyperbolic: ε₁ is negative for one polarisation and positive for another, and in both larger in size than ε₂. The loss matters least at 0.88 eV, where ε is −76 + 18i across c and 12 + 9.8i along c. Its lower end is set by the positive ε₁, and just beyond it ε is 7.1 + 7.8i along c. Its upper end is set by the positive ε₁, and just beyond it ε is 17 + 18i along c.", "The remaining notes are on the crystal's structure and ground state.", "Another structure of this formula, one from Alexandria in space group Pmmn, lies 16 meV per atom below the crystal."]}, "run_times": {"this_property": ["r²SCAN single point with independent-particle optics (4 atoms, 700 k-points, 175-point k-mesh for the optics, 67 bands, k·p interpolation between the k-points): 40 s on 4 vCPUs (Intel Xeon)."]}}